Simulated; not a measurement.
{"formula": "TiO2", "space_group": "Pbcn", "property": "elastic stiffness", "method": {"name": "r²SCAN, from the stresses under strains of about 1% with the atoms relaxed, at 0 K", "program": "dft", "known_error": "In our tests of r²SCAN on semiconductors and insulators without moments, the bulk modulus was typically 6% from the measured one (167 crystals), and the shear modulus 4%, mostly too high (57)."}, "notes": ["The constants are the independent ones, in Voigt's notation, with x along a and y in the plane of a and b.", "The first three moduli are a polycrystal's, as Hill's means of Reuss's and Voigt's bounds, and they give the sound speeds and the Debye temperature. The hydrostatic bulk modulus is a single crystal's, in the limit of zero pressure. The minimum conductivity is Cahill's estimate of what vibrations alone would carry in the same solid fully disordered, at high temperature, and isn't the crystal's.", "An elastically stable crystal can still have unstable vibrations.", "The remaining notes are on the crystal's structure and ground state.", "A crystal with this formula and space group has been made, but this one began from another, predicted structure, and needn't have the same arrangement of atoms.", "The gap in r²SCAN is typically 20 to 30% too narrow, by our tests."], "values": {"bulk_modulus_GPa": 209, "shear_modulus_GPa": 110, "young_modulus_GPa": 280, "poisson_ratio": 0.28, "elastically_stable": true, "elastic_constants_GPa": {"C11": 274, "C12": 154, "C13": 149, "C22": 331, "C23": 140, "C33": 413, "C44": 112, "C55": 134, "C66": 126}, "density_g_per_cm3": 4.28, "hydrostatic_bulk_modulus_GPa": 207, "bulk_modulus_bounds_GPa": [207, 212], "shear_modulus_bounds_GPa": [107, 113], "universal_anisotropy_index": 0.3, "bulk_over_shear_modulus": 1.91, "young_moduli_along_x_y_z_GPa": [183, 235, 319], "linear_compressibilities_along_x_y_z_per_TPa": [2.18, 1.53, 1.12], "longitudinal_sound_speed_km_per_s": 9.12, "transverse_sound_speed_km_per_s": 5.06, "mean_sound_speed_km_per_s": 5.64, "debye_temperature_K": 771, "minimum_lattice_thermal_conductivity_W_per_m_K": 2.3}, "measured": ["Measured on TiO2 (P42/mnm): Debye temperature 781 K (from elastic constants, from Voigt-Reuss-Hill speeds of measured elastic constants).", "Measured on TiO2 (phase not stated): Debye temperature 760 K (calorimetric, low-temperature limit).", "Measured on TiO2 (rutile, P42/mnm): Debye temperature 760 K.", "Measured on TiO2 (phase not stated): Poisson's ratio 0.28 (polycrystal, 298 K).", "Measured on TiO2 (rutile, P42/mnm): Poisson's ratio 0.27.", "Measured on TiO2 (phase not stated): Poisson's ratio 0.27.", "Measured on TiO2 (phase not stated): Young's modulus 280 GPa (typical, dense ceramic).", "Measured on TiO2 (rutile, P42/mnm): Young's modulus 290 GPa.", "Measured on TiO2 (rutile, P42/mnm): Young's modulus 293 GPa.", "Measured on TiO2 (rutile, P42/mnm): bulk modulus 211.5 GPa (adiabatic).", "Measured on TiO2 (rutile, P42/mnm): bulk modulus 222 GPa (K' fixed at 4, high-pressure X-ray diffraction).", "Measured on TiO2 (rutile, P42/mnm): bulk modulus 210 GPa (298 K).", "Measured on TiO2 (phase not stated): density 4 g/cm³.", "Measured on TiO2 (tetragonal): density 4.26 g/cm³ (colourless tetragonal form).", "Measured on TiO2 (phase not stated): density 4.23 g/cm³ (fully dense).", "Measured on TiO2 (rutile, P42/mnm): longitudinal speed of sound 9400 m/s (average value).", "Measured on TiO2 (rutile, P42/mnm): longitudinal speed of sound 9.262 km/s (single crystal, 298 K, Hill average from single-crystal constants, ultrasonic pulse).", "Measured on TiO2 (rutile, P42/mnm): longitudinal speed of sound 9.253 km/s (single crystal, 298 K, Hill average from single-crystal constants, ultrasonic pulse).", "Measured on TiO2 (rutile, P42/mnm): shear modulus 111.5 GPa (polycrystal, 298 K).", "Measured on TiO2 (phase not stated): shear modulus 112 GPa.", "Measured on TiO2 (phase not stated): shear modulus 113.54 GPa (single crystal, 298 K).", "Measured on TiO2 (rutile, P42/mnm): transverse speed of sound 5.04 km/s.", "Measured on TiO2 (rutile, P42/mnm): transverse speed of sound 5.14 km/s (polycrystal)."], "structure": {"cell": {"a": 4.543, "b": 5.512, "c": 14.862}, "sites": [["Ti", "4c", 0, 0.039, 0.25], ["Ti", "8d", -0.0001, 0.3581, 0.0839], ["O", "8d", 0.2073, 0.3687, 0.5299], ["O", "8d", 0.2147, 0.0887, 0.3626], ["O", "8d", 0.2258, 0.3355, 0.1955]], "relaxed_in": "r²SCAN", "starting_structure": "a calculated one from the Materials Project"}, "ground_state": {"method": "r²SCAN", "program": "dft", "energy_above_hull_meV_per_atom": 16, "magnetic_order": "none"}, "notes_on_the_results": {"notes": ["The remaining notes are on the crystal's structure and ground state.", "The crystal lies 16 meV per atom above another structure of this formula, a measured one (COD 7206075) in space group I4_1/amd."]}, "run_times": {"this_property": ["r²SCAN relaxation in a fixed cell for the elastic constants, 7 runs (36 atoms, 60 k-points): from 23 s (5 steps) to 1.9 min (12 steps) on 16 vCPUs (Intel Xeon), summing to 7.3 min."]}}